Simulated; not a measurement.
{"formula": "Na2Mg3H8", "space_group": "C2/m", "property": "spin–orbit splittings at the band edges", "method": {"name": "r²SCAN with spin–orbit coupling", "program": "dft", "known_error": "In our tests on 11 semiconductors with no atom heavier than tellurium, r²SCAN's split-off energies were typically 5% under the measured ones (in Carrier and Wei, arXiv:cond-mat/0403409), while its gaps are usually too narrow, and its spin splittings have had only one test against measurement (Sakano et al., arXiv:1205.3005)."}, "notes": ["The bands, and so the gap, were made self-consistent with spin–orbit coupling, with no atom moved.", "The crystal has an inversion, which with time reversal keeps every level twofold, so no band's spins are split.", "Coordinates of k are in the reciprocal axes of the conventional cell.", "The remaining notes are on the crystal's structure and ground state.", "The gap in r²SCAN is typically 20 to 30% too narrow, by our tests."], "structure": {"cell": {"a": 10.968, "b": 6.069, "c": 5.086, "beta": 110.7}, "sites": [["Na", "4i", 0.2837, 0, 0.8465], ["Mg", "2a", 0, 0, 0], ["Mg", "4h", 0, 0.2612, 0.5], ["H", "4i", 0.0961, 0, 0.413], ["H", "4i", 0.3944, 0, 0.5513], ["H", "8j", 0.1037, 0.2175, 0.8925]], "relaxed_in": "r²SCAN", "starting_structure": "a calculated one from the Alexandria database"}, "values": {"r²SCAN_gap_without_the_coupling_eV": 4.27, "r²SCAN_gap_with_the_coupling_eV": 4.27, "valence_top_at": "zone-boundary point k = (1, 0, 0)", "conduction_bottom_at": "Γ", "valence_spin_splitting_meV": 0, "valence_spin_splitting_coefficient_α_eV_Å": 0, "conduction_spin_splitting_meV": 0, "conduction_spin_splitting_coefficient_α_eV_Å": 0}, "ground_state": {"method": "r²SCAN", "program": "dft", "energy_above_hull_meV_per_atom": 9, "magnetic_order": "none"}, "notes_on_the_results": {"notes": ["Without the coupling, neither edge is a threefold level that lies clear of the other bands, so no split-off energy is given."]}, "run_times": {"this_property": ["r²SCAN+SOC single point with band energies (13 atoms, 60 k-points, with a search for the band edges over many further k-points): 5 s on 16 vCPUs (AMD EPYC)."]}}